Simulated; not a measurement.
{"formula": "K2TiOSe2", "space_group": "C2/m", "property": "orbital make-up of the electronic states", "method": {"name": "r²SCAN+rVV10, with Löwdin's projections of the states", "program": "our DFT code", "known_error": "In our tests on 61 crystals, our DFT code and VASP agreed within 0.05 eV on a centre and 1 point on a share nine times in ten, but another choice of orbitals often changes a share by 10 to 60% of itself, and typically moves a centre by 0.1 eV, or by 0.3 for an early metal's d and 0.7 for a metal's p."}, "notes": ["Our DFT code projects the states on free atoms' orbitals, made orthogonal by Löwdin's method, and our own script averages over energy, so counts and shares are approximate.", "A shell's centre is the mean energy of the middle 80% of its filled states, over all its element's atoms, and its marks are the means around their 10% and 90% points. Its count includes its share of the bonds, so a formally empty shell has one too.", "What a shell has below the lowest energy that is counted, as in the 2s bands of N, O and F, is left out, so its count can be short.", "Energies are from the valence-band top, and states are counted down to −12 eV, or −17 for K 3p. A shell may have gaps between its marks, so its centre is a mean and needn't be a level. Weight in a distant band can pull a mark far out, and the centre too.", "The shares of the highest filled and the lowest empty state are means over any states that are degenerate with them. Those within 0.3 eV can differ, since a flatter band nearby can outweigh that state.", "The rest of the states lies in shells that aren't named, such as most elements' outer s, or in no orbital, as between the atoms. Most metals' empty p shells aren't projected on, so their neighbours' counts and shares take in part of that weight.", "These states are calculated without spin–orbit coupling, which would split Se 4p.", "The remaining notes are on the crystal's structure and ground state.", "The gap in r²SCAN+rVV10 is typically 20 to 30% too narrow, by our tests."], "structure": {"cell": {"a": 14.321, "b": 6.546, "c": 9.668, "beta": 130.38}, "sites": [["K", "4i", 0.0689, 0, 0.3249], ["K", "4i", 0.3317, 0, 0.2095], ["Ti", "4i", 0.3873, 0, 0.8341], ["O", "4g", 0, 0.307, 0], ["Se", "4i", 0.1992, 0, 0.7772], ["Se", "4i", 0.3721, 0, 0.5771]], "relaxed_in": "r²SCAN+rVV10", "starting_structure": "a calculated one, made by putting other elements into a structure from the Materials Project or the Crystallography Open Database and relaxing it with the learned potential PET-OMat"}, "values": {"filled_shells": {"K 3p": {"electrons_per_atom": 6.0, "centre_eV": -12.85, "lower_mark_eV": -13.0, "upper_mark_eV": -12.8}, "Ti 3d": {"electrons_per_atom": 2.4, "centre_eV": -2.63, "lower_mark_eV": -5.0, "upper_mark_eV": -0.7}, "O 2p": {"electrons_per_atom": 4.8, "centre_eV": -3.87, "lower_mark_eV": -4.4, "upper_mark_eV": -2.8}, "Se 4p": {"electrons_per_atom": 5.0, "centre_eV": -0.93, "lower_mark_eV": -1.8, "upper_mark_eV": -0.2}}, "shares_within_0.3_eV_of_the_valence_band_top_percent": {"Se 4p": 90, "O 2p": 3, "Ti 3d": 3, "the rest": 3}, "shares_within_0.3_eV_of_the_conduction_band_bottom_percent": {"Ti 3d": 80, "Se 4p": 10, "O 2p": 4, "the rest": 7}, "shares_of_the_highest_filled_state_percent": {"Se 4p": 91, "O 2p": 3, "Ti 3d": 3, "the rest": 3}, "shares_of_the_lowest_empty_state_percent": {"Ti 3d": 81, "Se 4p": 5, "O 2p": 4, "the rest": 10}}, "ground_state": {"method": "r²SCAN+rVV10", "program": "our DFT code", "energy_above_hull_meV_per_atom": 82, "magnetic_order": "none"}, "notes_on_the_results": {"notes": ["The highest energy at which K 3p holds most of the states is −12.77 eV, and the next band begins 1.45 eV above that."]}, "run_times": {"this_property": ["Our DFT code, r²SCAN+rVV10 single point with density of states (12 atoms, 5×5×5 k-mesh, 10×10×10 k-mesh for the density of states): 88 s on 16 vCPUs (Intel Xeon)."]}}